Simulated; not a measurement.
{"formula": "C20H28MnNa2O26", "space_group": "C2/m", "property": "band gap and magnetic moments under pressure", "method": {"name": "r²SCAN+U+rVV10 (U = 1.7 eV on Mn), from cells of slightly less and more volume with the shape and atoms relaxed, at 0 K", "program": "dft", "known_error": "In our tests of r²SCAN on nine mostly stiff crystals without moments, the gap's dE/d ln V was on average 1.0 eV from the measured one and its dE/dP 7 meV per GPa, though a soft crystal's error per GPa can be many times that, and those tests say nothing of a magnet's slopes."}, "notes": ["The remaining notes are on the crystal's structure and ground state.", "In our tests on oxides of divalent Mn or Ni, the gap in r²SCAN with a U was mostly too narrow, by up to 1.8 eV.", "r²SCAN+U+rVV10 can choose the wrong magnetic order, or give one to a crystal that really has none."], "caution": "Some of these results are doubtful; see the notes after them.", "values": {"gap_slope_with_pressure_meV_per_GPa": null, "gap_slope_with_log_volume_eV": null, "least_direct_gap_slope_with_log_volume_eV": null, "log_moment_slope_with_log_volume": null, "hydrostatic_bulk_modulus_GPa": null}, "structure": {"cell": {"a": 7.016, "b": 20.212, "c": 10.334, "beta": 102.4}, "sites": [["Na", "4i", 0.3172, 0, 0.3289], ["Mn", "2a", 0, 0, 0], ["H", "4h", 0, 0.1254, 0.5], ["H", "4h", 0, 0.3663, 0.5], ["H", "8j", 0.09, 0.1342, 0.0592], ["H", "8j", 0.0876, 0.3718, 0.0609], ["H", "8j", 0.1027, 0.039, 0.7686], ["H", "8j", 0.1178, 0.461, 0.933], ["H", "8j", 0.2298, 0.2491, 0.1577], ["H", "8j", 0.2233, 0.4617, 0.401], ["C", "4h", 0, 0.1788, 0.5], ["C", "4h", 0, 0.3128, 0.5], ["C", "8j", 0.1001, 0.2108, 0.6136], ["C", "8j", 0.0997, 0.2808, 0.6137], ["C", "8j", 0.1986, 0.1643, 0.7227], ["C", "8j", 0.1971, 0.3283, 0.7211], ["O", "4g", 0, 0.1051, 0], ["O", "4g", 0, 0.4013, 0], ["O", "4i", 0.0349, 0, 0.7929], ["O", "4i", 0.3149, 0, 0.094], ["O", "4i", 0.3284, 0, 0.5611], ["O", "8j", 0.2018, 0.1042, 0.6972], ["O", "8j", 0.2031, 0.3874, 0.6968], ["O", "8j", 0.2271, 0.1947, 0.1614], ["O", "8j", 0.226, 0.3125, 0.163]], "relaxed_in": "r²SCAN+U+rVV10 (U = 1.7 eV on Mn)", "starting_structure": "a measured one from the Crystallography Open Database"}, "ground_state": {"method": "r²SCAN+U+rVV10", "program": "dft", "energy_above_hull_meV_per_atom": 91, "band_gap_eV": 1.48, "magnetic_order": "ferromagnetic", "kind_of_order_is_decided_in_this_method": false}, "notes_on_the_results": {"notes": ["Under pressure the structure rearranges, with atoms moving by up to 0.13 Å, so the numbers that follow may be far off, and don't count as results. With 2% less and more volume (steps of 0.02 in ln V), and the shape and atoms relaxed, in the same magnetic order, the pressure changes by +0.32 and −0.33 GPa, which is a bulk modulus of 16.2 GPa. Each 1% of volume changes a by 0.86%, b by 0.16% and c by −0.06%, and the angles too. The r²SCAN+U+rVV10 gap changes by −112 meV when squeezed and by +149 meV when stretched. Those make no single slope. The squeezed side alone gives a dE/d ln V of 5.61 eV and the stretched side 7.46, and neither counts as a result. The least direct gap changes by −105 meV when squeezed and by +143 meV when stretched. Those make no single slope. The squeezed side alone gives a dE/d ln V of 5.23 eV and the stretched side 7.14, and neither counts as a result. The integral of the spin density's size, which is 0.07 μB per atom, changes by 0.00% when squeezed and by 0.00% when stretched, so d ln m/d ln V is 0.00. The net moment doesn't change.", "Its elastic constants didn't settle whether the structure is mechanically stable, and these results are for it with its symmetry kept.", "The remaining notes are on the crystal's structure and ground state.", "Its volume ends 6% smaller than in the measured structure from which it began. The calculation leaves out thermal and zero-point expansion.", "The magnetic order is undecided, since the lowest states are too close to rank with confidence. The spins lie 7.0 Å or more apart and hardly couple, so they would be paramagnetic at all but the lowest temperatures."]}, "run_times": {"this_property": ["r²SCAN+U+rVV10 relaxation in a fixed cell, 9 runs (77 atoms, 60 k-points, spin-polarised): from 73 s (1 step) to 4.2 min (10 steps) on 16 vCPUs (AMD EPYC), summing to 25 min.", "r²SCAN+U+rVV10 single point with band energies, 3 runs (77 atoms, 60 k-points, spin-polarised): from 56 s (bands at 31 k-points) to 69 s (bands at 32 k-points) on 16 vCPUs (AMD EPYC), summing to 3.1 min.", "Together these used 7.5 vCPU-hours."]}}